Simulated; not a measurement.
{"formula": "Ti4GaSb", "space_group": "P4/mcc", "property": "Mössbauer parameters", "of": {"nucleus": "121Sb"}, "method": {"name": "r²SCAN", "program": "dft", "known_error": "In our tests its isomer shifts missed 16 measured ones by 0.5 mm/s on average, and its quadrupole couplings missed 83 measured ones of various elements, three of them Sb's, by 10% in the median."}, "notes": ["The parameters are for atoms at rest. Velocities are for the γ ray of 37.13 keV. The coupling is eQVzz, for the ground level's tabulated quadrupole moment Q of −543 mb (Stone, IAEA, INDC(NDS)-0833, 2021).", "The hyperfine field rests on the calculated magnetic order, leaves out its orbital and dipolar parts, and isn't given as a value. At Sb in Pd₂MnSb it was 15% too large (Phys. Rev. C 13, OSTI 7362589).", "The isomer shift is against InSb, from the density at the nucleus by a straight line that is fitted to the measured shifts of 16 sites. In our tests that line put InSb itself at +0.47 mm/s, and not at zero. How well it ranks similar crystals hasn't been tested.", "Spin–orbit coupling is left out, which can move the gradients at and beside Sb. In our tests it moved some heavy elements' by next to nothing, and Bi's in Bi₂Se₃ by over half.", "The gradients are those of the magnetic state, whose order, uneven filling of the orbitals or slight distortion can give a site a gradient or an asymmetry that the structure's symmetry forbids."], "caution": "The crystal's structure or ground state is in some doubt; see the notes after the results.", "structure": {"cell": {"a": 6.286, "c": 5.444}, "sites": [["Ti", "8m", 0.1396, 0.3417, 0], ["Ga", "2a", 0, 0, 0.25], ["Sb", "2c", 0.5, 0.5, 0.25]], "relaxed_in": "r²SCAN", "starting_structure": "a guess, made by putting other elements into a structure that a learned potential had relaxed, and scaling its cell"}, "values": {"sites": {"Sb": {"isomer_shift_mm_per_s": 1.58, "quadrupole_coupling_mm_per_s": -11.36, "Vzz_1e21_V_per_m2": 25.9, "asymmetry": 0, "Vzz_axis": "along c (towards a neighbouring Sb)", "contact_hyperfine_field_T": null}}}, "ground_state": {"method": "r²SCAN", "program": "dft", "energy_above_hull_meV_per_atom": 192, "magnetic_order": "antiferromagnetic"}, "notes_on_the_results": {"notes": ["At Sb the calculation gives a contact hyperfine field of zero.", "By Löwdin's projections, Sb's valence shell holds 1.51 s and 3.75 p electrons, of which the p orbital along the axis of Vzz holds 1.01 electrons, and the two across it 1.37 each on average. These counts move charge from anions to cations, so they compare only between sites with like neighbours, and to about 0.03 electron. In our tests such counts followed large changes of a gradient, but not always those of about 10%. In a few test crystals an s electron was worth about −19 mm/s of shift, and a p electron +1.", "The remaining notes are on the crystal's structure and ground state.", "Only some starts reach its moments, and DFT often gives such a metal moments that the real one lacks, so this one's may not be real."]}, "run_times": {"this_property": ["r²SCAN single point with electric field gradients, 2 runs (12 atoms, spin-polarised): 38 s (384 k-points) and 61 s (800 k-points) on 16 vCPUs (AMD EPYC).", "r²SCAN single point (12 atoms, 384 k-points, spin-polarised): 38 s on 16 vCPUs (AMD EPYC).", "Together these used 37 vCPU-minutes."]}}